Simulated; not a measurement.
{"formula": "CaGe2O5", "space_group": "P-1", "property": "infrared spectrum", "method": {"name": "r²SCAN, from the harmonic vibrations at Γ and the Born charges", "program": "dft", "known_error": "In our tests of r²SCAN on 200 measured infrared and Raman lines of 41 crystals, half of the frequencies were within 1.6% and nine in ten within 7%, soft ones worst, but no intensity was compared with a measurement."}, "notes": ["By symmetry, the optical modes are 21Ag, seen in Raman spectra alone; and 24Au, seen in infrared spectra alone.", "The lines are at their harmonic, transverse frequencies. Stability away from Γ wasn't calculated. Only some are described one by one, mostly the strongest. Intensities are areas, averaged over directions and for a mole of the formula as it's written. A relative one has the largest as 100, and is null where symmetry forbids the line. Only the main shares of the kinetic energy are given. A line with no motion named may still stretch bonds.", "The remaining notes are on the crystal's structure and ground state.", "The gap in r²SCAN is typically 20 to 30% too narrow, by our tests."], "caution": "Some of these results are doubtful; see the notes after them.", "structure": {"cell": {"a": 5.423, "b": 5.535, "c": 6.882, "alpha": 105.18, "beta": 101.94, "gamma": 106.74}, "sites": [["Ca", "2i", 0.3388, 0.6808, 0.2307], ["Ge", "1a", 0, 0, 0], ["Ge", "1b", 0, 0, 0.5], ["Ge", "2i", 0.3113, 0.6807, 0.742], ["O", "2i", 0.068, 0.9298, 0.2459], ["O", "2i", 0.0786, 0.685, 0.8848], ["O", "2i", 0.2597, 0.3571, 0.5811], ["O", "2i", 0.3, 0.8868, 0.5889], ["O", "2i", 0.3778, 0.2345, 0.0655]], "relaxed_in": "r²SCAN", "starting_structure": "a measured one from the Crystallography Open Database"}, "values": {"infrared_active_lines": 24, "strongest_line_cm-1": 736, "its_intensity_km_per_mol": 792, "total_intensity_km_per_mol": 5632, "highest_polar_longitudinal_frequency_cm-1": 854, "lines": [{"frequency_cm-1": 102, "symmetry": "Ag", "relative_intensity": null, "raman_active": true, "kinetic_energy": "Ca 59%, O 32%"}, {"frequency_cm-1": 270, "symmetry": "Au", "relative_intensity": 39, "raman_active": false, "kinetic_energy": "Ge 45%, Ca 31%, O 25%"}, {"frequency_cm-1": 313, "symmetry": "Au", "relative_intensity": 67, "raman_active": false, "kinetic_energy": "O 60%, Ge 35%"}, {"frequency_cm-1": 337, "symmetry": "Au", "relative_intensity": 46, "raman_active": false, "kinetic_energy": "O 43%, Ge 33%, Ca 24%"}, {"frequency_cm-1": 426, "symmetry": "Au", "relative_intensity": 41, "raman_active": false, "kinetic_energy": "O 75%, Ge 24%"}, {"frequency_cm-1": 482, "symmetry": "Au", "relative_intensity": 37, "raman_active": false, "kinetic_energy": "O 65%, Ge 34%", "motion": "stretches Ge–O"}, {"frequency_cm-1": 709, "symmetry": "Au", "relative_intensity": 86, "raman_active": false, "kinetic_energy": "O 86%", "motion": "stretches Ge–O"}, {"frequency_cm-1": 736, "symmetry": "Au", "relative_intensity": 100, "raman_active": false, "kinetic_energy": "O 87%", "motion": "stretches Ge–O"}, {"frequency_cm-1": 753, "symmetry": "Au", "relative_intensity": 73, "raman_active": false, "kinetic_energy": "O 86%", "motion": "stretches Ge–O"}, {"frequency_cm-1": 876, "symmetry": "Ag", "relative_intensity": null, "raman_active": true, "kinetic_energy": "O 93%", "motion": "stretches Ge–O"}], "all_absorbing_lines_cm-1": [139, 178, 183, 211, 245, 258, 261, 270, 298, 308, 313, 330, 337, 385, 426, 439, 470, 482, 548, 709, 736, 753, 813, 821], "their_relative_intensities": [13, 4, 1, 4, 10, 14, 23, 39, 34, 27, 67, 3, 46, 32, 41, 17, 10, 37, 22, 86, 100, 73, 1, 5]}, "ground_state": {"method": "r²SCAN", "program": "dft", "energy_above_hull_meV_per_atom": 0, "magnetic_order": "none"}, "notes_on_the_results": {"notes": ["The second strongest line, at 709 cm⁻¹, is 86% as strong as the strongest, so a small error could make them change places.", "The Born charges, as means over directions and each element's atoms, are 2.46 for Ca, 3.79 for Ge and −2.01 for O."]}, "run_times": {"this_property": ["r²SCAN DFPT Γ-point phonons, permittivity and Born charges with their ground state (16 atoms, 60 k-points, 6×6×6 k-mesh for the field's response in a reduced basis): 5.7 min on 16 vCPUs (AMD EPYC)."]}}